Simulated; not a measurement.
{"formula": "CuV2O6", "space_group": "C2/c", "property": "band gap and magnetic moments under pressure", "method": {"name": "r²SCAN, from cells of slightly less and more volume with the shape and atoms relaxed, at 0 K", "program": "dft", "known_error": "In our tests of r²SCAN on nine mostly stiff crystals without moments, the gap's dE/d ln V was on average 1.0 eV from the measured one and its dE/dP 7 meV per GPa, though a soft crystal's error per GPa can be many times that, and those tests say nothing of a magnet's slopes."}, "notes": ["The remaining notes are on the crystal's structure and ground state.", "r²SCAN can choose the wrong magnetic order, or give one to a crystal that really has none."], "caution": "Some of these results are doubtful; see the notes after them.", "values": {"gap_slope_with_pressure_meV_per_GPa": -4.9, "gap_slope_with_log_volume_eV": 0.31, "least_direct_gap_slope_with_log_volume_eV": 0.31, "log_moment_slope_with_log_volume": 0.02, "hydrostatic_bulk_modulus_GPa": 63.3}, "structure": {"cell": {"a": 9.654, "b": 8.592, "c": 5.924, "beta": 107.25}, "sites": [["Cu", "4e", 0, 0.0782, 0.25], ["V", "8f", 0.1986, 0.4095, 0.2288], ["O", "8f", 0.1202, 0.0854, 0.6804], ["O", "8f", 0.1369, 0.4879, 0.9398], ["O", "8f", 0.1433, 0.2269, 0.2258]], "relaxed_in": "r²SCAN", "starting_structure": "a calculated one from the Alexandria database"}, "ground_state": {"method": "r²SCAN", "program": "dft", "energy_above_hull_meV_per_atom": 7, "band_gap_eV": 1.47, "magnetic_order": "antiferromagnetic"}, "notes_on_the_results": {"notes": ["With 2% less and more volume (steps of 0.02 in ln V), and the shape and atoms relaxed, in the same magnetic order, the pressure changes by +1.31 and −1.22 GPa, which is a bulk modulus of 63.3 GPa. Each 1% of volume changes a by 0.16%, b by 0.46% and c by 0.24%, and the angles too.", "The r²SCAN gap changes by −5 meV when squeezed and by +7 meV when stretched, so dE/d ln V is 0.31 eV and dE/dP is −4.9 meV per GPa.", "The gap stays direct, so the least direct gap has nearly the same slope.", "The integral of the spin density's size, which is 0.12 μB per atom, changes by −0.03% when squeezed and by +0.03% when stretched, so d ln m/d ln V is 0.02.", "A slope of under 1 eV in the volume is within the method's error, so even its sign is unsure.", "The remaining notes are on the crystal's structure and ground state.", "The crystal lies 7 meV per atom above another structure of this formula, one from the Materials Project in space group P-1.", "Without a U, the gap in r²SCAN of a compound with moments on an open d shell can be several times too narrow."]}, "run_times": {"this_property": ["r²SCAN relaxation in a fixed cell, 9 runs (18 atoms, 180 k-points, spin-polarised): from 45 s (2 steps) to 99 s (6 steps) on 16 vCPUs (AMD EPYC), summing to 10 min.", "r²SCAN single point with band energies, 3 runs (18 atoms, 180 k-points, spin-polarised): from 33 s (bands at 58 k-points) to 35 s (bands at 44 k-points) on 16 vCPUs (AMD EPYC), summing to 1.7 min.", "Together these used 3.2 vCPU-hours."]}}